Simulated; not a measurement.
{"formula": "Ba4AmO5", "space_group": "I4", "property": "band gap", "method": {"name": "HSE06, without phonons or spin–orbit coupling", "program": "our DFT code", "known_error": "We have no test on such magnets, and in our tests on four magnetic dioxides of actinides HSE06 missed the measured gap by 0.3 eV on average."}, "notes": ["Whether the gap is direct is judged in the zone of the magnetic cell, which is twice as large as the crystal's primitive cell and folds its bands.", "With americium this gap may depend on the code: in our one test, of its diiodide, VASP's was 0.4 eV narrower than our DFT code's.", "HSE06 with spin–orbit coupling isn't set up here for magnets.", "Spin–orbit coupling, which is left out, splits a partly filled f shell, and may change this gap markedly.", "The remaining notes are on the crystal's structure and ground state.", "Nearly all the compounds of Am from which the hull is built are copies of like elements' compounds, so a missing competing phase is likelier than usual.", "A partly filled 5f shell has several states in r²SCAN, and a calculation can end in one that is up to 0.1 eV per atom above the lowest, with another gap and another ranking of the magnetic orders. In our tests, r²SCAN's volumes for metals with moments on americium ran from 4 to 15% too large. In our tests against measurement, r²SCAN bound trivalent americium too weakly, by about 0.8 eV for each Am atom, and tetravalent by 0.4. So it can make americium divalent where it really isn't.", "The ground state's moments on americium are the spins alone, without the orbital moments that spin–orbit coupling brings. In trivalent americium, the usual kind, the orbital moment cancels the spin, so americium may really have no moment.", "DFT can miss strong correlation in the 5f bands of americium, so the real states at the Fermi level may be quite different.", "Without a U, r²SCAN can turn an insulating oxide or halide with moments into a metal.", "r²SCAN can give a metal moments that are too large, or that the real one lacks, and can choose the wrong order."], "structure": {"cell": {"a": 8.547, "c": 5.565}, "sites": [["Ba", "8c", 0.1023, 0.2982, 0], ["Am", "2a", 0, 0, 0.483], ["O", "2a", 0, 0, 0.0785], ["O", "8c", 0.0923, 0.2805, 0.5137]], "relaxed_in": "r²SCAN", "starting_structure": "a guess, made by putting other elements into another crystal's structure, with its cell estimated from like compounds, by learned potentials and a fit to DFT's volumes"}, "values": {"band_gap_eV": 0.39, "gap_type": "direct", "least_direct_gap_eV": 0.39, "band_gap_with_spin_orbit_eV": null}, "ground_state": {"method": "r²SCAN", "program": "our DFT code", "energy_above_hull_meV_per_atom": 22, "band_gap_eV": 0.0, "band_gap_with_spin_orbit_eV": 0.0, "magnetic_order": "antiferromagnetic"}, "run_times": {"this_property": ["Our DFT code, HSE06 single point with band energies, 2 runs (20 atoms, 54 k-points, spin-polarised): 15 min (bands at 3 k-points) and 22 min (bands at 6 k-points) on 16 vCPUs (Intel Xeon).", "Our DFT code, PBEsol+U single point, 2 runs (20 atoms, 8 k-points, spin-polarised): 11 s each on 4 vCPUs (AMD EPYC).", "Our DFT code, PBEsol+U search for the lowest filling of the orbitals (20 atoms, 8 k-points, spin-polarised, light settings): 8 s on 4 vCPUs (AMD EPYC).", "Our DFT code, HSE06 single point (20 atoms, 54 k-points, spin-polarised): 6.3 min on 16 vCPUs (Intel Xeon).", "Together these used 12 vCPU-hours."]}}